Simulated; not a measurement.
{"formula": "AlGeP", "space_group": "P3m1", "property": "relaxed structure and formation energy", "method": {"name": "r²SCAN", "program": "dft", "known_error": "On compounds other than oxides and halides in our tests, it missed measured formation enthalpies by 0.06 eV per atom and volumes by 1.6% on average. Its competing phases and elements may have used any of our builds. Put on one zero, their energies agreed within 0.13 meV per atom in nine of ten, but about one magnetic run in fifty ended in another state."}, "notes": ["A learned potential took the relaxation's first steps, and DFT finished it. No distortion of lower symmetry was looked for, except any that an order of spins or orbitals brings, so the crystal may be unstable against one.", "The hull is built from a list of measured and predicted phases of these elements, in the same method. Most of those were relaxed by a learned potential and then loosely by DFT, which in a few left the potential's cell as it was.", "A label such as Al1 counts that element's sites, in the structure's order.", "The formation energy is relative to fcc Al, diamond Ge and black P (measured enthalpies usually start from red P or else from white P, which lies higher).", "Our list of phases has no other structure of this formula, so none was compared."], "structure": {"cell": {"a": 3.92, "c": 9.641}, "sites": [["Al", "1a", 0, 0, 0], ["Al", "1b", "1/3", "2/3", 0.3268], ["Ge", "1a", 0, 0, 0.7411], ["Ge", "1c", "2/3", "1/3", 0.6521], ["P", "1b", "1/3", "2/3", 0.0816], ["P", "1c", "2/3", "1/3", 0.4067]], "relaxed_in": "r²SCAN", "before_relaxation": {"source": "a calculated one from the Alexandria database", "space_group": "P3m1", "cell": {"a": 3.95, "c": 9.709}, "sites": [["Al", "1a", 0, 0, 0], ["Al", "1b", "1/3", "2/3", 0.3255], ["Ge", "1a", 0, 0, 0.7409], ["Ge", "1c", "2/3", "1/3", 0.6507], ["P", "1b", "1/3", "2/3", 0.0808], ["P", "1c", "2/3", "1/3", 0.4047]]}}, "values": {"formation_energy_eV_per_atom": -0.434, "energy_above_hull_meV_per_atom": 63, "cohesive_energy_eV_per_atom": 4.05, "band_gap_eV": 1.0, "gap_is_direct": false, "least_direct_gap_eV": 1.43, "density_g_per_cm3": 3.38, "volume_Å3_per_atom": 21.39, "magnetic_order": "none", "dimensions_of_bonding": 3, "is_polar": true, "nearest_neighbours_Å": {"Al–P": 2.36, "Ge–P": 2.37, "Ge–Ge": 2.42}, "neighbours": {"Al1": "3 P at 2.40 Å and 1 Ge at 2.50 Å [AlP₃Ge tetrahedron]", "Al2": "4 P (1 at 2.36 and 3 at 2.39 Å) [AlP₄ tetrahedron]", "Ge1": "3 Ge at 2.42 Å and 1 Al at 2.50 Å", "Ge2": "1 P at 2.37 Å and 3 Ge at 2.42 Å", "P1": "4 Al (1 at 2.36 and 3 at 2.40 Å) [PAl₄ tetrahedron]", "P2": "1 Ge at 2.37 Å and 3 Al at 2.39 Å [PGeAl₃ tetrahedron]"}, "shortest_distances_of_other_pairs_Å": {"Al–Al": 3.88}, "lowest_mixture_of_other_formulas": [{"formula": "AlP", "space_group": "F-43m", "share_of_atoms": 0.667, "formation_energy_eV_per_atom": -0.746, "structure_is_from": "the Materials Project"}, {"formula": "Ge", "share_of_atoms": 0.333}], "energy_above_that_mixture_meV_per_atom": 63}, "notes_on_the_results": {"notes": ["Through its 3 P, Al1 shares corners with 9 Al (Al–P–Al 109 to 110°). Through its 4 P, Al2 shares corners with 9 Al (Al–P–Al 109 to 110°). That count leaves out Ge.", "No moments survive from a start with parallel spins.", "The band gap is indirect, from Γ to M. The least direct gap lies at Γ.", "At its size, the gap in r²SCAN is typically 20 to 40% too narrow, by our tests, and can be under half the real one."]}, "run_times": {"relaxation_and_ground_state": ["The learned potential PET-MAD, first guess at the structure, which DFT may not use (6 atoms): 13 s on 4 vCPUs (Intel Xeon).", "r²SCAN single point, 2 runs (6 atoms): 7 s (72 k-points, spin-polarised) and 10 s (400 k-points) on 4 vCPUs (AMD EPYC).", "r²SCAN relaxation (6 atoms, 144 k-points, 5 steps): 8 s on 4 vCPUs (AMD EPYC).", "r²SCAN single point with band energies, 2 runs (6 atoms, 72 k-points): 6 s (bands at 9 k-points) and 10 s (bands at 77 k-points) on 4 vCPUs (AMD EPYC).", "Together these used 3.6 vCPU-minutes."]}}